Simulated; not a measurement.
{"series": "GaSe-type GaInS₂ (S–In–Ga–S from the bottom) on one layer, antiparallel, on a common lattice", "what_changes": "the lower layer", "about": "These values are gathered from the members' own records, and the series may have further members that aren't given here. A pair of members is compared in the methods that have both. The methods disagree on it if two put it in opposite orders, each by more than any stated margin, and it's otherwise too close to tell if one is within that margin. Signs are counted likewise. A percentage is null where the mean size is within the margin. Agreement between methods doesn't show that they're right.", "quantities": [{"quantity": "the size of the change in the potential's step between the two hollow stackings, in mV", "methods_and_checks": ["Plane-wave PAW DFT in VASP, for free-standing layers with static nuclei, each in its method's own structure. Any values in HSE06 or the RPA are instead single points on the r²SCAN+rVV10 structures. Each layer's type of structure is assumed, and it may never have been made in that form. r²SCAN+rVV10's steps are 10% off measured ones in bilayers and 20% in thicker stacks, for BN and dichalcogenides. It puts MoS₂'s above those of WS₂, MoSe₂ and WSe₂, where the one study of all four puts it lowest. Barriers, binding energies and gaps weren't checked against measurements, and the one wall's width that was is 51% too large. "], "members": [{"member": "GaSe", "r²SCAN+rVV10": 13.2, "LDA": 8.0, "HSE06-D3(BJ)": 13.7}, {"member": "HfSe₂", "r²SCAN+rVV10": 44.7, "LDA": 92.3, "HSE06-D3(BJ)": 36.4}, {"member": "PtSe₂", "r²SCAN+rVV10": 63.9, "LDA": 113.0, "HSE06-D3(BJ)": 59.5}, {"member": "SnSe₂", "r²SCAN+rVV10": 19.5, "LDA": 51.0, "HSE06-D3(BJ)": 15.7}, {"member": "SnS₂", "r²SCAN+rVV10": 22.7, "LDA": 64.6, "HSE06-D3(BJ)": 15.4}, {"member": "ZrS₂", "r²SCAN+rVV10": 23.0, "LDA": 64.5, "HSE06-D3(BJ)": 13.5}], "agreement": {"margin": 1.0, "all methods": {"on_each_member's_sign": {"agree": 6, "disagree": 0}, "on_each_pair's_order": {"agree": 11, "disagree": 1, "too_close_to_tell": 3}}, "LDA against r²SCAN+rVV10": {"on_each_member's_sign": {"agree": 6, "disagree": 0}, "on_each_pair's_order": {"agree": 14, "disagree": 0, "too_close_to_tell": 1}, "mean_difference": 34.4, "mean_absolute_difference_as_percent_of_the_mean_size": 115.9, "mean_absolute_difference_in_changes_between_members_as_percent_of_their_mean_size": 97.2}, "HSE06-D3(BJ) against r²SCAN+rVV10": {"on_each_member's_sign": {"agree": 6, "disagree": 0}, "on_each_pair's_order": {"agree": 11, "disagree": 1, "too_close_to_tell": 3}, "mean_difference": -5.47, "mean_absolute_difference_as_percent_of_the_mean_size": 18.1, "mean_absolute_difference_in_changes_between_members_as_percent_of_their_mean_size": 20.2}}}, {"quantity": "the barrier to sliding out of the lower hollow, in meV per cell"}, {"quantity": "the binding energy, in meV/Å²"}, {"quantity": "the spacing in the lower hollow, in Å", "methods_and_checks": ["Plane-wave PAW DFT in VASP, for free-standing layers with static nuclei, each in its method's own structure. Any values in HSE06 or the RPA are instead single points on the r²SCAN+rVV10 structures. Each layer's type of structure is assumed, and it may never have been made in that form. r²SCAN+rVV10's steps are 10% off measured ones in bilayers and 20% in thicker stacks, for BN and dichalcogenides. It puts MoS₂'s above those of WS₂, MoSe₂ and WSe₂, where the one study of all four puts it lowest. Barriers, binding energies and gaps weren't checked against measurements, and the one wall's width that was is 51% too large. "], "members": [{"member": "GaSe", "r²SCAN+rVV10": 3.212, "LDA": 3.024}, {"member": "GaSe-type GaInS₂ (S–Ga–In–S from the bottom)", "r²SCAN+rVV10": 3.095, "LDA": 2.913}, {"member": "HfSe₂", "r²SCAN+rVV10": 3.107, "LDA": 2.884}, {"member": "PtSe₂", "r²SCAN+rVV10": 3.088, "LDA": 2.779}, {"member": "SnSe₂", "r²SCAN+rVV10": 3.147, "LDA": 2.915}, {"member": "SnS₂", "r²SCAN+rVV10": 3.074, "LDA": 2.839}, {"member": "ZrS₂", "r²SCAN+rVV10": 3.042, "LDA": 2.828}], "agreement": {"margin": 0.005, "all methods": {"on_each_member's_sign": {"agree": 7, "disagree": 0}, "on_each_pair's_order": {"agree": 17, "disagree": 3, "too_close_to_tell": 1}}, "LDA against r²SCAN+rVV10": {"on_each_member's_sign": {"agree": 7, "disagree": 0}, "on_each_pair's_order": {"agree": 17, "disagree": 3, "too_close_to_tell": 1}, "mean_difference": -0.226, "mean_absolute_difference_as_percent_of_the_mean_size": 7.3, "mean_absolute_difference_in_changes_between_members_as_percent_of_their_mean_size": 73.0}}}, {"quantity": "the gap in the hollow that is lower in r²SCAN+rVV10, in eV", "methods_and_checks": ["Plane-wave PAW DFT in VASP, for free-standing layers with static nuclei, each in its method's own structure. Any values in HSE06 or the RPA are instead single points on the r²SCAN+rVV10 structures. Each layer's type of structure is assumed, and it may never have been made in that form. r²SCAN+rVV10's steps are 10% off measured ones in bilayers and 20% in thicker stacks, for BN and dichalcogenides. It puts MoS₂'s above those of WS₂, MoSe₂ and WSe₂, where the one study of all four puts it lowest. Barriers, binding energies and gaps weren't checked against measurements, and the one wall's width that was is 51% too large. "], "members": [{"member": "GaSe", "r²SCAN+rVV10": 1.565, "LDA": 1.214, "HSE06": 1.979}, {"member": "GaSe-type GaInS₂ (S–Ga–In–S from the bottom)", "r²SCAN+rVV10": 2.016, "LDA": 1.569, "HSE06": 2.489}, {"member": "HfSe₂", "r²SCAN+rVV10": 0.851, "LDA": 0.246, "HSE06": 1.196}, {"member": "PtSe₂", "r²SCAN+rVV10": 1.554, "LDA": 1.125, "HSE06": 1.959}, {"member": "SnSe₂", "r²SCAN+rVV10": 1.036, "LDA": 0.605, "HSE06": 1.402}, {"member": "SnS₂", "r²SCAN+rVV10": 1.555, "LDA": 1.159, "HSE06": 2.081}, {"member": "ZrS₂", "r²SCAN+rVV10": 1.412, "LDA": 0.978, "HSE06": 1.903}]}]}